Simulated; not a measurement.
{"step": "H in the O vacancy → the vacancy + H on a nearby anion, in a cell of charge +1", "site": "a vacancy of O", "place": "0.1 Å into the amorphous HfO₂ from interface 1, amorphous In₃GaZn₂O₈ under amorphous HfO₂", "stack": "amorphous HfO₂ on amorphous In₃GaZn₂O₈", "series": ["the reactions of one O vacancy (at O113, a vacancy of O) in a stack of amorphous HfO₂ on amorphous In₃GaZn₂O₈, by the reagent", "the step H in the O vacancy → the vacancy + H on a nearby anion, in a cell of charge +1, at the O vacancy of amorphous HfO₂ in a stack of amorphous HfO₂ on amorphous In₃GaZn₂O₈, by its depth at interface 1, amorphous In₃GaZn₂O₈ under amorphous HfO₂", "H in the O vacancy → the vacancy + H on a nearby anion, in a cell of charge +1, at the vacancy that O113 leaves in a stack of amorphous HfO₂ on amorphous InGa₃Zn₂O₈, and in stacks made from the same glass, by the channel's share of In among In and Ga"], "model": "The clean cell has 260 atoms and is 11.0 × 11.0 Å in the plane. It repeats 14 Å of amorphous In₃GaZn₂O₈ and 12 Å of amorphous HfO₂, with no vacuum. The periodic stack has 14 Å of amorphous In₃GaZn₂O₈ and 12 Å of amorphous HfO₂, with two abrupt interfaces and no hydrogen. Both glasses were melted and quenched together, with walls to keep their cations from mixing, on the learned potential NEP89, and then annealed on the learned potential PET-MAD, while a restraint kept the layers from polarising along the normal. This one was chosen from 8 that r²SCAN relaxed, by their energies, gaps, built-in fields and odd coordinations. It was quenched as InGaZnO₄, and In then replaced half of the Ga, evenly in depth and on the sites with more neighbours. r²SCAN aged it by keeping whichever of 812 local disturbances lowered it, and relaxed its atoms and its period at a fixed area. The glass rearranged on that replacement, with atoms moving by up to 2.3 Å, so a site may have other neighbours than in the InGaZnO₄ stack. The disorder of so small a cell leaves a built-in field of about 0.4 V/nm in the amorphous In₃GaZn₂O₈, in r²SCAN. It is one model of many possible local structures.", "method": "Plane-wave PAW DFT in our DFT code, with waves that fade out about a cutoff of 510 eV and end at 561, the one k-point (¼, ¼, ¼) and 0.01 eV of Gaussian smearing. A model of springs sketched routes for this step, with its possible partners and the sides from which they meet. A learned potential followed those, and proposed 4 routes. The meta-GGA r²SCAN took a single point at each one's top, and relaxed the ends of the lowest 1, with all atoms free in a fixed lattice. It ran a climbing-image nudged elastic band of five inner images on 1 of them. The screened hybrid HSE06 then relaxed that route's ends and band again. The values in the double range-separated hybrid HISS are single points on HSE06's structures. A charge's periodic images are removed by this study's own solution of Komsa and Pasquarello's model for layered dielectrics. A band edge is the bulk's in the same functional, lined up by the potential in its layer. Every functional's start, top and end were solved with a search for lower electronic states. This is one step at one site of one model, and another mechanism can be lower. The energies have no vibrations, tunnelling or temperature.", "known_errors": "Against 10 measured activation energies of H₂'s reaction with dangling bonds and of the H's loss, with zero-point terms, HSE06 was 0.35 eV off on average (16% of their size). That missed our marks, but beat predicting no change between like cases. The others' mean misses were: HISS 0.36 eV (17%), r²SCAN 0.39 eV (18%). At the Si and Ge of a channel, its barriers counted from H₂ in the gas were on average 0.33 eV too low (21%), and its energies to free an H atom 0.48 eV too high (18%). Some of the measured barriers count from H₂ dissolved in the oxide, which could move that first error by 0.1 eV (6%) either way. Those are all in Si, SiGe, SiC or SiO₂, and no other material's, passivant's or step's energy was checked. In 162 cases drawn at random, a wider search from another seed found a top over 0.1 eV lower in r²SCAN for 11, by up to 1.05 eV (65% of its barrier). In 124 cases, VASP's r²SCAN barrier on the same structures differed by 0.01 eV on average (0.9%).", "notes": ["In HSE06, HISS and r²SCAN the end has two electrons in the stack's own bands, or on atoms further from the site. Its energy then may depend on this thin cell, so no barrier or reaction energy uses it."], "conventions": "The reaction energy is the end's less the start's. Each is this route's own local minimum, with the reactants or the products side by side, and their lowest form can lie well under it. Atoms keep their numbers in the clean stack, but for added ones and the site's own H, which follow those, and z runs across the layers. Each near atom is given in one periodic image, so a bond may cross the cell's edge. An IAO charge is an atom's charge in our DFT code's intrinsic atomic orbitals. This thin cell's gap is wider than the bulk's, so it can hold a carrier on atoms that it would leave in a thick layer.", "bonds_in_HSE06": {"broken": ["Zn51–H261", "Hf144–H261"], "formed": ["Zn60–O213", "O242–H261"]}, "barrier_eV": {"HSE06": 1.36, "HISS": 1.53, "r²SCAN": 1.4}, "agreement_of_the_functionals": {"spread_of_the_barrier": "0.17 eV, or 12% of HSE06's barrier"}, "paths": {"HSE06": {"distance_along_it_angstrom": [0.0, 1.14, 2.08, 3.23, 4.27, 5.79, 7.21], "uncorrected_energy_eV": [0.0, 0.05, 0.01, 1.36, 0.84, 0.44, 0.39], "lengths_angstrom": {"Zn51–H261": [1.63, 1.63, 1.65, 2.02, 2.84, 3.18, 3.18], "Zn60–O213": [2.59, 2.58, 2.55, 2.39, 2.31, 2.15, 2.16], "Hf144–H261": [2.2, 2.6, 2.79, 2.98, 3.06, 3.02, 3.08], "Hf178–H261": [2.9, 3.14, 3.26, 2.72, 2.49, 2.53, 2.53], "O242–H261": [2.75, 2.77, 2.75, 1.38, 0.98, 0.96, 0.96]}}, "r²SCAN": {"distance_along_it_angstrom": [0.0, 1.06, 1.92, 2.95, 3.86, 5.0, 6.21], "uncorrected_energy_eV": [0.0, 0.07, 0.11, 1.4, 0.79, 0.31, 0.23], "lengths_angstrom": {"Zn51–H261": [1.61, 1.6, 1.61, 1.97, 2.85, 3.14, 3.15], "Zn60–O213": [2.54, 2.53, 2.46, 2.33, 2.21, 2.15, 2.15], "Hf144–H261": [2.23, 2.52, 2.81, 2.99, 3.07, 3.06, 3.1], "Hf178–H261": [2.84, 3.04, 3.11, 2.65, 2.51, 2.52, 2.53], "O242–H261": [2.74, 2.74, 2.61, 1.36, 0.97, 0.97, 0.97]}}}, "hydrogen's_vibrations_in_r²SCAN": {"moving_atoms_with_all_others_held": ["H261"], "harmonic_modes_per_cm": {"start": [669, 770, 1635], "top": ["1314i", 925, 1070], "end": [606, 873, 3599]}, "zero_point_energy_to_add_eV": {"barrier": {"H": -0.067, "D": -0.047}, "reverse_barrier": {"H": -0.191, "D": -0.135}, "reaction_energy": {"H": 0.124, "D": 0.088}}}, "rates": {"about": "Estimates as (kT/h) exp(−barrier/kT), with any zero-point term above, and with no entropy or tunnelling. They are for atoms that already lie as at that end, so the supply of a reactant isn't in them. A barrier under 0.15 eV has none, nor has a path with no top between its ends, or an end that is held or that lies over a dip. The isotope ratio is from the harmonic partition functions of the modes above. An error of 0.1 eV is a factor of 18 at 125 °C, and of 6 at 400 °C.", "forward at 125 °C": {"log10_per_second": {"HSE06": -3.4, "HISS": -5.6, "r²SCAN": -4.0}, "spread_in_decades": 2.2, "rate_over_that_with_D_for_every_moving_H": 1.9}, "forward at 400 °C": {"log10_per_second": {"HSE06": 3.5, "HISS": 2.2, "r²SCAN": 3.2}, "spread_in_decades": 1.3, "rate_over_that_with_D_for_every_moving_H": 1.6}}, "electrons_in_HSE06": {"gap of amorphous In₃GaZn₂O₈, eV": 2.26, "start": {"iao_charges": {"H261": -0.45, "Zn51": 1.47, "Hf144": 1.53, "Hf178": 1.49, "O242": -0.9}, "localised orbitals over the valence edge of amorphous In₃GaZn₂O₈": [{"eV": -0.28, "spin": "both", "filling": 1.0, "largest_shares": {"H261": 0.27, "O193": 0.11, "O114": 0.1, "Zn51": 0.08}}]}, "top": {"iao_charges": {"H261": 0.02, "Zn51": 1.36, "Hf144": 1.57, "Hf178": 1.51, "O242": -0.9}, "localised orbitals over the valence edge of amorphous In₃GaZn₂O₈": [{"eV": 1.24, "spin": "both", "filling": 1.0, "largest_shares": {"H261": 0.21, "O242": 0.15, "Zn51": 0.13, "O114": 0.13}}]}, "end": {"iao_charges": {"H261": 0.36, "Zn51": 1.49, "Hf144": 1.56, "Hf178": 1.5, "O242": -0.83}}}, "ends_in_HSE06": {"start": [{"atom": "H261", "bonds_angstrom": {"Zn51": 1.627, "Hf144": 2.201}, "bond_angles_degrees": [141.6]}, {"atom": "Zn51", "bonds_angstrom": {"H261": 1.627, "O257": 1.883, "O114": 1.968, "O95": 2.016}, "bond_angles_degrees": [85.8, 100.1, 113.1, 115.9, 118.1, 119.9]}, {"atom": "Hf144", "bonds_angstrom": {"O237": 2.004, "O193": 2.022, "O91": 2.098, "O128": 2.129, "H261": 2.201, "O212": 2.214, "O195": 2.456}}, {"atom": "Hf178", "bonds_angstrom": {"O242": 1.988, "O88": 2.016, "O193": 2.039, "O137": 2.043, "O97": 2.199, "O252": 2.322}}, {"atom": "O242", "bonds_angstrom": {"Hf178": 1.988, "Hf147": 2.056, "Zn60": 2.079}, "bond_angles_degrees": [83.5, 125.6, 150.1]}], "end": [{"atom": "H261", "bonds_angstrom": {"O242": 0.963}}, {"atom": "Zn51", "bonds_angstrom": {"O257": 1.816, "O114": 1.857, "O95": 1.921}, "bond_angles_degrees": [94.1, 125.5, 137.0]}, {"atom": "Hf144", "bonds_angstrom": {"O237": 1.998, "O193": 2.02, "O128": 2.082, "O91": 2.097, "O212": 2.167, "O195": 2.292}}, {"atom": "Hf178", "bonds_angstrom": {"O88": 1.934, "O137": 2.02, "O193": 2.055, "O242": 2.133, "O97": 2.183, "O252": 2.231}}, {"atom": "O242", "bonds_angstrom": {"H261": 0.963, "Hf178": 2.133, "Zn60": 2.256, "Hf147": 2.266}, "bond_angles_degrees": [80.4, 86.1, 93.0, 103.0, 133.1, 143.0]}]}, "near_atoms_in_HSE06_angstrom": {"start": {"H261": [-0.29, 1.05, -0.22], "O242": [0.68, -0.72, 1.65], "Zn51": [-1.66, 0.99, -1.09], "In23": [0.85, -0.16, -2.33], "O259": [1.08, -1.7, -0.8], "O193": [-0.11, 2.35, 1.74], "Zn60": [0.04, -2.46, 0.72], "O91": [2.51, 0.7, -0.02], "Hf178": [-0.47, 0.56, 2.64], "Hf147": [2.46, -1.16, 0.72], "Hf144": [1.35, 2.41, 0.34], "O114": [-1.28, -0.56, -2.24], "O212": [1.22, 2.08, -1.85], "O257": [-3.27, 1.05, -0.11], "O137": [-2.28, -0.39, 2.45], "O72": [-1.67, -2.74, 1.45], "O109": [1.73, -3.23, 1.47], "O213": [-1.66, -3.53, -0.91], "O97": [1.41, 0.95, 3.7], "Zn57": [-1.68, 3.49, 1.56], "O252": [-0.48, -1.09, 4.27], "O89": [3.71, -0.83, 2.3], "O117": [-2.93, 2.27, 2.53], "O88": [-1.06, 1.52, 4.31], "Hf163": [0.36, 0.49, 5.55]}, "top, those over 0.1 Å from the start": {"H261": [0.0, 0.0, 0.0], "O242": [0.48, -0.55, 1.17], "Zn51": [-1.54, 0.74, -1.07], "In23": [0.7, -0.27, -2.15], "O259": [1.25, -1.95, -0.8], "O193": [-0.18, 2.2, 1.4], "Zn60": [0.05, -2.55, 0.6], "Hf144": [1.5, 2.55, 0.34], "O114": [-1.71, -0.68, -2.44], "O212": [1.33, 2.37, -1.75], "O257": [-3.15, 1.0, -0.06], "O109": [1.77, -3.07, 1.61], "O213": [-1.54, -3.49, -0.9], "O97": [1.45, 0.85, 3.59], "O252": [-0.38, -1.06, 4.2], "O88": [-0.96, 1.63, 4.24]}, "end, those over 0.1 Å from the start": {"H261": [0.21, -0.34, 0.51], "O242": [0.45, -0.68, 1.38], "Zn51": [-2.08, 0.88, -1.33], "O193": [-0.29, 2.03, 1.27], "Zn60": [-0.01, -2.72, 0.53], "O91": [2.47, 0.65, 0.06], "Hf178": [-0.59, 0.61, 2.72], "Hf147": [2.53, -1.27, 0.68], "Hf144": [1.46, 2.47, 0.37], "O114": [-1.21, -0.56, -2.12], "O212": [1.06, 1.98, -1.7], "O257": [-3.3, 1.13, 0.0], "O137": [-2.36, -0.36, 2.57], "O72": [-1.67, -2.64, 1.48], "O213": [-1.51, -3.51, -0.81], "O97": [1.39, 0.86, 3.61], "O88": [-0.97, 1.7, 4.27]}}, "in_a_second_code_eV": {"about": "r²SCAN single points on the same structures, over the start and uncorrected.", "VASP 6.6.1": {"top": 1.39, "end": 0.21}, "our DFT code": {"top": 1.4, "end": 0.23}}, "run_times": ["r²SCAN relaxation in our DFT code (260 atoms): 135 s on 16 vCPUs (AMD EPYC).", "r²SCAN single point with a search for lower states in our DFT code, 4 runs (260 atoms): 209 to 279 s each on 32 vCPUs (AMD EPYC).", "searches for saddles and their ends with a learned potential, and not DFT (260 atoms): 29 s on one shared H100.", "r²SCAN single point in our DFT code, 4 runs (260 atoms): 57 to 80 s each on 16 vCPUs (AMD EPYC).", "r²SCAN relaxation of a reaction's end in our DFT code, 2 runs (260 atoms): 200 to 339 s each on 16 vCPUs (AMD EPYC, Intel Xeon).", "r²SCAN elastic band in our DFT code (260 atoms): 1,105 s on 32 vCPUs (AMD EPYC).", "HSE06 relaxation in our DFT code (260 atoms): 35 s on one H200.", "HSE06 single point with a search for lower states in our DFT code (260 atoms): 1,199 s on 32 vCPUs (AMD EPYC).", "HSE06 relaxation of a reaction's end in our DFT code (260 atoms): 24 s on one H200.", "HSE06 relaxation of a reaction's end in our DFT code (260 atoms): 25 s on one H100.", "HSE06 elastic band in our DFT code (260 atoms): 183 s on one H200.", "HSE06 single point with a search for lower states in our DFT code (260 atoms): 62 s on one H200.", "HSE06 single point with a search for lower states in our DFT code, 2 runs (260 atoms): 69 to 72 s each on one H100.", "HISS single point with a search for lower states in our DFT code, 3 runs (260 atoms): 77 to 99 s each on one H200.", "HISS single point with a search for lower states in our DFT code (260 atoms): 1,479 s on 32 vCPUs (AMD EPYC).", "r²SCAN displacements of hydrogen in our DFT code, 3 runs (260 atoms): 288 to 381 s each on 16 vCPUs (AMD EPYC, Intel Xeon)."]}